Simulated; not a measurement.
{"material": "Pm-3m LuPd(111) on P4/mmm FePd(101)", "family": "joints between two conductors", "design": {"substrate": "FePd", "film": "LuPd", "fit": 1}, "method": "One abrupt interface between two stoichiometric slabs in vacuum, at 0 K, with the film strained to the substrate. Indices are on the axes of each space group's standard setting. Each crystal was relaxed beforehand in r²SCAN+rVV10 in VASP. The learned potential PET-MAD ranked its faces and endings, and with D3 chose the arrangement, and but for magnetic metals and some other magnets set the film's thinning and inner displacements and each slab's far face, which DFT holds as they are. r²SCAN+rVV10 in our DFT code (PAW, 480 eV, dipole correction) relaxed up to 6 Å on each side of the interface, and the same atoms of each slab alone, for up to three pairs of endings. The values are those of the pair with the highest work of separation less the cost of its two cuts, which is the potential's less what the bare slabs gain in DFT.", "check_against_measurements": {"summary": "The works were compared with published values for 30 pairs. The 6 pairs of solid elements, whose values rest on estimated surface energies, were 0.27 J/m² off (root mean square), but the 24 of a metal on a carbide, nitride or boride, mostly measured as liquid drops and then raised by 28% (the median by which the solid metals' calculated surface energies exceed their liquids' measured surface tensions), were 1.3 J/m² too high on average, and their differences hardly beat predicting none (1.15 against 1.26 J/m²). The work functions of 41 faces, nearly all of elements, were 0.31 eV off, and 0.11 eV too low on average. Works between other compounds, and the distance, are unchecked. About a fifth of the library was added after this comparison: most of its magnets, ordered alloys and semimetals, every crystal of over 24 atoms, and those with Pr, Nd or a noble gas.", "properties": {"work of separation": {"bar": "missed, with an error in a change of 1.18 J/m², against a bar of 0.45 and 1.44 for predicting no change", "least_change_taken_as_resolved": "1.45 J/m²"}, "contact potential": {"bar": "missed, with an error in a change of 0.41 eV, against a bar of 0.30 and 0.82 for predicting no change", "least_change_taken_as_resolved": "0.45 eV"}}}, "known_limit": "Where our DFT code holds a lanthanide's 4f shell in the core, it uses pslibrary's PAW files with an added f projector. That projector was set by agreement with VASP, so a repeat in VASP isn't wholly independent.", "warnings": ["r²SCAN often makes a magnetic metal's moments too large, as it may FePd's.", "The 4f electrons of Lu are held in the core, as for a trivalent atom, by pslibrary's PAW files with an added f projector that was set by agreement with VASP.", "Nothing tests how far the two crystals would react in time, or whether this interface could be grown. Other faces, endings or oxygen contents can give very different values."], "substrate": {"formula": "FePd", "space_group": "P4/mmm", "lattice_lengths_A": [2.7, 2.7, 3.721], "face": "(101)", "cells_in_the_ending": 1, "outer_planes_before_relaxing": "FePd, FePd at 2.2 Å", "on_the_relaxed_bare_face": "each element's outermost atom lies at a depth of 0.0 Å for Pd and 0.1 Å for Fe", "bare_work_function_eV": 4.71}, "film": {"formula": "LuPd", "space_group": "Pm-3m", "lattice_lengths_A": [3.395, 3.395, 3.395], "face": "(111)", "cells_in_the_ending": 1, "outer_planes_before_relaxing": "Pd, Lu at 1.0 Å, Pd at 2.0 Å, Lu at 2.9 Å", "on_the_relaxed_bare_face": "each element's outermost atom lies at a depth of 0.0 Å for Pd and 0.5 Å for Lu", "note": "The lattice lengths are the unstrained crystal's, and the bare levels the strained film's.", "bare_work_function_eV": 3.95}, "fit": "2 cells of LuPd(111) on 3 of FePd(101), with [10-1] along [10-1], in 37.2 Å² and 60 atoms; the film is strained by −2.6% and −4.2% in the plane and +4.1% along its normal", "values": {"work_of_separation_J_per_m2": 3.01, "shortest_distance_across_A": 2.61, "contact_potential_eV": -0.76}, "standard_errors": {}, "definitions": {"work_of_separation_J_per_m2": "The energy to part the interface into two relaxed slabs, with the film still strained.", "shortest_distance_across_A": "The shortest distance between an atom of the substrate and one of the film.", "contact_potential_eV": "The film's work function less the substrate's, on the bare faces that join."}, "search": ["the learned potential PET-MAD, with D3's dispersion, relaxed 32 placings of 2 pairs of endings, and has a work of separation of 3.48 J/m² for this one", "FePd ends, before relaxing and in one cell of its face, in FePd, FePd at 2.2 Å", "LuPd ends, before relaxing and in one cell of its face, in Pd, Lu at 1.0 Å, Pd at 2.0 Å, Lu at 2.9 Å", "FePd's (101) is (111) on the fcc-like axes that are often used for it", "the potential has no spin, and was given Cr in place of Fe", "in the search, magnetic FePd kept its bulk's structure throughout"], "other_endings": ["in the same DFT with LuPd ending in Lu, Pd at 1.0 Å, Lu at 2.0 Å, Pd at 2.9 Å, which ranks 0.35 J/m² behind: contact potential −1.99 eV and work of separation 2.66 J/m², with a bare work function of 2.72 eV for LuPd and Lu–Pd nearest across (its joined cell's furthest atom, of Pd, moved 0.88 Å)"], "bonding": "shortest distance across 2.61 Å (Pd–Fe, the film's atom first); contacts within 1.17 times their covalent radii and 0.7 Å of both atoms' shortest: Pd–Fe 8.1 per nm² at 2.61–2.65 Å, Pd–Pd 10.7 per nm² at 2.72–3.21 Å, Lu–Pd 8.1 per nm² at 2.80–2.83 Å, Lu–Fe 8.1 per nm² at 3.09–3.21 Å", "magnetism": ["bulk FePd is ferromagnetic, with 3.2 µB on Fe and 3.5 µB for each formula unit, which came lowest from 6 collinear starts in VASP's r²SCAN before it was relaxed, by 87 meV for each magnetic atom; longer and non-collinear orders weren't tried, and the real crystal's may differ", "in our DFT code's spheres, which differ from VASP's, its magnetic atoms nearest the interface have 3.2 µB on Fe, against 3.3 µB on Fe at the bare face; inside the slab they have 3.3 µB on Fe", "with spins started as in the bulk, the joined cell has 62.7 µB, and its parts 63.4"], "moments_of_the_structures_atoms_bohr_magnetons": [3.36, 0.32, 3.27, 0.38, 3.26, 0.38, 3.27, 0.37, 3.19, 0.38, 3.22, 0.25, 3.36, 0.33, 3.27, 0.39, 3.26, 0.38, 3.28, 0.37, 3.21, 0.38, 3.17, 0.28, 3.36, 0.32, 3.27, 0.38, 3.26, 0.38, 3.27, 0.37, 3.19, 0.38, 3.18, 0.25, -0.0, -0.0, -0.0, -0.01, -0.0, -0.01, -0.0, 0.0, 0.0, 0.02, -0.03, 0.05, 0.0, -0.0, -0.0, -0.01, -0.0, 0.0, -0.0, 0.01, 0.0, 0.0, -0.03, 0.06], "structure": {"cell_A": [[0.0, 4.598, 0.0], [-8.1, 0.0, 0.0], [0.0, 0.0, 38.4]], "symbols": "Fe Pd Fe Pd Fe Pd Fe Pd Fe Pd Fe Pd Fe Pd Fe Pd Fe Pd Fe Pd Fe Pd Fe Pd Fe Pd Fe Pd Fe Pd Fe Pd Fe Pd Fe Pd Lu Pd Lu Pd Lu Pd Lu Pd Lu Pd Lu Pd Lu Pd Lu Pd Lu Pd Lu Pd Lu Pd Lu Pd", "substrate_atoms": 36, "positions_from_the_learned_potential_A": [[-5.4, 1.27, 7.26], [-4.05, 3.57, 7.26], [-5.4, 2.85, 9.44], [-4.05, 0.55, 9.44], [-5.4, 4.44, 11.63], [-4.05, 2.14, 11.63], [-5.4, 1.43, 13.81], [-4.05, 3.73, 13.81], [-5.4, 3.01, 16.0], [-4.05, 0.71, 16.0], [-5.4, 0.0, 18.18], [-4.05, 2.3, 18.18], [-2.7, 1.27, 7.26], [-1.35, 3.57, 7.26], [-2.7, 2.85, 9.44], [-1.35, 0.55, 9.44], [-2.7, 4.44, 11.63], [-1.35, 2.14, 11.63], [-2.7, 1.43, 13.81], [-1.35, 3.73, 13.81], [-2.7, 3.01, 16.0], [-1.35, 0.71, 16.0], [-2.7, 0.0, 18.18], [-1.35, 2.3, 18.18], [0.0, 1.27, 7.26], [-6.75, 3.57, 7.26], [0.0, 2.85, 9.44], [-6.75, 0.55, 9.44], [0.0, 4.44, 11.63], [-6.75, 2.14, 11.63], [0.0, 1.43, 13.81], [-6.75, 3.73, 13.81], [0.0, 3.01, 16.0], [-6.75, 0.71, 16.0], [0.0, 0.0, 18.18], [-6.75, 2.3, 18.18], [-4.0, 0.79, 31.14], [-1.29, 0.79, 30.07], [-2.64, 3.09, 29.11], [-3.99, 0.79, 28.23], [-1.29, 0.8, 27.07], [-2.65, 3.1, 26.07], [-3.99, 0.79, 25.07], [-1.29, 0.82, 23.99], [-2.67, 3.11, 23.09], [-4.02, 0.74, 22.08], [-1.31, 0.96, 20.82], [-2.7, 3.27, 20.37], [-8.05, 3.08, 31.14], [-5.34, 3.09, 30.07], [-6.69, 0.79, 29.11], [-8.04, 3.09, 28.23], [-5.34, 3.09, 27.07], [-6.7, 0.8, 26.07], [-8.05, 3.1, 25.07], [-5.34, 3.08, 24.02], [-6.68, 0.78, 23.09], [-8.07, 3.15, 22.14], [-5.37, 2.87, 20.74], [-6.75, 0.54, 20.34]], "relaxed_positions_A": [[-5.4, 1.27, 7.26], [-4.05, 3.57, 7.26], [-5.4, 2.85, 9.44], [-4.05, 0.55, 9.44], [-5.4, 4.44, 11.63], [-4.05, 2.14, 11.63], [-5.41, 1.44, 13.8], [-4.06, 3.72, 13.82], [-5.41, 3.06, 16.08], [-4.05, 0.79, 15.94], [-5.36, -0.02, 18.06], [-4.04, 2.27, 18.22], [-2.7, 1.27, 7.26], [-1.35, 3.57, 7.26], [-2.7, 2.85, 9.44], [-1.35, 0.55, 9.44], [-2.7, 4.44, 11.63], [-1.35, 2.14, 11.63], [-2.71, 1.43, 13.78], [-1.35, 3.71, 13.82], [-2.71, 3.06, 16.02], [-1.35, 0.79, 15.92], [-2.69, -0.04, 18.03], [-1.35, 2.27, 18.18], [0.0, 1.27, 7.26], [-6.75, 3.57, 7.26], [0.0, 2.85, 9.44], [-6.75, 0.55, 9.44], [0.0, 4.44, 11.63], [-6.75, 2.14, 11.63], [0.02, 1.43, 13.79], [-6.75, 3.72, 13.84], [0.0, 3.06, 16.03], [-6.75, 0.8, 15.99], [-0.05, -0.07, 18.02], [-6.78, 2.35, 18.32], [-3.99, 0.69, 31.09], [-1.28, 0.7, 30.01], [-2.63, 3.0, 29.05], [-3.98, 0.7, 28.17], [-1.28, 0.7, 27.01], [-2.63, 3.0, 26.01], [-3.98, 0.7, 24.99], [-1.26, 0.74, 23.89], [-2.63, 3.03, 23.0], [-3.97, 0.65, 22.06], [-1.27, 0.93, 20.67], [-2.66, 3.29, 20.33], [-8.04, 2.99, 31.09], [-5.33, 3.0, 30.01], [-6.68, 0.7, 29.05], [-8.03, 3.0, 28.17], [-5.33, 3.0, 27.01], [-6.68, 0.71, 26.01], [-8.03, 3.0, 24.98], [-5.33, 2.96, 23.91], [-6.66, 0.66, 22.96], [-8.05, 3.03, 22.06], [-5.32, 2.72, 20.68], [-6.76, 0.32, 20.24]], "largest_force_eV_per_A": 0.077}, "run_times": ["structure search with the learned potential PET-MAD and D3 (60 atoms): 110 s on 16 vCPUs (Intel Xeon).", "r²SCAN+rVV10 relaxation of a slab in our DFT code, 7 runs (24 to 60 atoms): 83 to 4,435 s each on 16 vCPUs (Intel Xeon).", "r²SCAN+rVV10 single point of a slab in our DFT code, 4 runs (24 to 60 atoms): 80 to 2,418 s each on 16 vCPUs (Intel Xeon).", "r²SCAN+rVV10 relaxation of a slab in our DFT code (36 atoms): 116 s on 16 vCPUs (AMD EPYC).", "r²SCAN+rVV10 single point of a slab in our DFT code (36 atoms): 59 s on 16 vCPUs (AMD EPYC)."]}